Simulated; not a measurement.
{"formula": "KInO", "space_group": "C2/m", "property": "band gap", "method": {"name": "HSE06, without phonons or spin–orbit coupling, but for the values that name the coupling", "program": "dft", "known_error": "In our tests on 31 oxides and halides of Zn, Cd, Ga, In, Ge, Sn or Sb, HSE06's gap was nearly always narrower than the measured one, by 0.55 eV on average."}, "notes": ["HSE06's band edges were sought on its k-mesh, at points where the ground state's bands lie at or near their edges, and where its own levels pointed to a narrower gap. So a place that symmetry doesn't fix is usually taken from those bands, and is only rough.", "Coordinates of k are in the reciprocal axes of the conventional cell."], "structure": {"cell": {"a": 12.972, "b": 3.45, "c": 6.205, "beta": 106.19}, "sites": [["K", "4i", 0.1205, 0, 0.3435], ["In", "4i", 0.3549, 0, 0.149], ["O", "4i", 0.2508, 0, 0.7993]], "relaxed_in": "r²SCAN+rVV10", "starting_structure": "a calculated one, made by putting other elements into a structure from the Materials Project or the Crystallography Open Database and relaxing it with the learned potential PET-OMat"}, "values": {"band_gap_eV": 0.87, "gap_type": "indirect", "valence_top_at": "near k = (0, 0.47, 0)", "conduction_bottom_at": "near k = (0.78, 0, 0.32)", "least_direct_gap_eV": 1.43, "least_direct_gap_at": "near k = (0, 0.47, 0)", "band_gap_with_spin_orbit_eV": 0.87}, "ground_state": {"method": "r²SCAN+rVV10", "program": "dft", "energy_above_hull_meV_per_atom": 44, "band_gap_eV": 0.63, "magnetic_order": "none"}, "notes_on_the_results": {"notes": ["Spin–orbit coupling doesn't change the gap in r²SCAN on this structure, and so is taken not to change HSE06's."]}, "run_times": {"this_property": ["HSE06 single point with band energies (6 atoms, 135 k-points, bands at 6 k-points): 13 s on 16 vCPUs (AMD EPYC).", "r²SCAN single point, 2 runs (6 atoms): 7 s (80 k-points) and 13 s (288 k-points) on 4 vCPUs (Intel Xeon).", "r²SCAN single point with band energies (6 atoms, 160 k-points, bands at 283 k-points): 12 s on 16 vCPUs (Intel Xeon).", "r²SCAN single point with band energies (6 atoms, 160 k-points, bands at 38 k-points): 11 s on 4 vCPUs (Intel Xeon).", "r²SCAN+SOC single point with band energies (6 atoms, 135 k-points, with a search for the band edges over many further k-points): 16 s on 16 vCPUs (Intel Xeon).", "Together these used 13 vCPU-minutes.", "Of these, the runs added for a study of the band edges with spin–orbit coupling (methods run: r²SCAN, r²SCAN+SOC) used 9.5 vCPU-minutes.", "A calculation may also rest on runs that weren't added for it."]}}